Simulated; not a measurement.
{"formula": "Fr4NaCl5", "space_group": "R-3m", "property": "band gap", "method": {"name": "HSE06, without phonons or spin–orbit coupling, but for the values that name the coupling", "program": "dft"}, "notes": ["The change that spin–orbit coupling makes to the gap is from HSE06 made self-consistent with it.", "Coordinates of k are in the reciprocal axes of the conventional cell.", "The remaining notes are on the crystal's structure and ground state.", "Nearly all the compounds of Fr from which the hull is built are copies of like elements' compounds, so a missing competing phase is likelier than usual."], "structure": {"cell": {"a": 4.667, "c": 61.477}, "sites": [["Fr", "6c", 0, 0, 0.2028], ["Fr", "6c", 0, 0, 0.3915], ["Na", "3a", 0, 0, 0], ["Cl", "3b", 0, 0, 0.5], ["Cl", "6c", 0, 0, 0.0943], ["Cl", "6c", 0, 0, 0.3114]], "relaxed_in": "r²SCAN+rVV10", "starting_structure": "a guess, made by putting other elements into another crystal's structure, with its cell estimated from like compounds, by learned potentials and a fit to DFT's volumes"}, "values": {"band_gap_eV": 5.43, "gap_type": "indirect", "valence_top_at": "zone-boundary point k = (0.5, 0, 0.5)", "conduction_bottom_at": "Γ", "least_direct_gap_eV": 5.47, "least_direct_gap_at": "Γ", "band_gap_with_spin_orbit_eV": 5.32, "least_direct_gap_with_spin_orbit_eV": 5.39}, "ground_state": {"method": "r²SCAN+rVV10", "program": "dft", "energy_above_hull_meV_per_atom": 83, "band_gap_eV": 4.66, "band_gap_with_spin_orbit_eV": 4.57, "magnetic_order": "none"}, "notes_on_the_results": {"on_the_method": {"known_error": "In our tests on ten ionic halides to which it gave 4 to 6 eV, HSE06 was 1.1 to 2.6 eV narrower than the measured band gap."}}, "run_times": {"this_property": ["HSE06 single point with band energies, 2 runs (10 atoms, 16 k-points): 16 s (bands at 1 k-point) and 38 s (bands at 3 k-points) on 16 vCPUs (Intel Xeon).", "HSE06+SOC single point with band energies (10 atoms, 16 k-points, bands at 1 k-point): 9.2 min on 32 vCPUs (Intel Xeon).", "Together these used 5.2 vCPU-hours."]}}